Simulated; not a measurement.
{"property": "the equilibrium shape of a monolayer island, and the repulsion between steps, from series of vicinal faces", "crystal": "fcc Rh", "terrace": "(100)", "series": ["Steps on Rh(100), by the step's direction"], "method": "Plane-wave PAW DFT in VASP 6.6.1, in r²SCAN+rVV10, PBEsol, RPBE and LDA, with the dataset Rh (made for PBE), a cutoff of 400 eV and 0.3 eV of first-order Methfessel–Paxton smearing, from which the energies are extrapolated to none. In rVV10, b is 11.95. PBEsol relaxed the atoms, keeping their symmetry, until no force passed 0.009 eV/Å, with rough real-space projectors and 16 to 65 k-points in the whole zone. Each method's energy is a single point on that structure, stretched to the method's own bulk lattice, on 80 to 325 k-points in PBEsol and as dense a mesh in the others. Each slab's energy includes a small correction for the truncation of its Ewald sum. The runs have no spin. There is no spin–orbit, zero-point or thermal term. No reconstruction was tried, though some real faces and edges have one. The slabs are about 18 Å thick.", "definitions": "A step's energy is that of a vicinal face, which is a regular staircase of steps one layer high, less that of its terraces, from flat slabs, for each length of step. Where an edge can end in several ways the lowest counts. Elastic and dipolar forces between steps add a strength over the squared width to the lone step's energy. The fit takes that form. Its ± adds in quadrature its standard error, from few points, and its change when the terraces' energy comes from the two flat slabs of the nearest thicknesses in place of a line through all. It leaves out other errors that the points share. These terraces are narrow, and electronic interactions, which can have either sign, may outweigh that term, so a strength isn't resolved if it's within about three errors of zero, or if the energies change little more with the width than in the numerical checks. The ratios and the shape use each step's widest terraces, and not the fit. The shape is Wulff's construction for a large island one layer high at 0 K, from these directions alone. At real temperatures kinks round its corners.", "known_errors": "This method missed our check against eight ratios of step energies from measured island shapes, which are at finite temperature. r²SCAN+rVV10's median error was 14% (PBEsol 12%, LDA 10%, RPBE 21%), against our mark of 5%, and 15% for guessing that all steps are alike. It was within 7% on Cu(111), Cu(100), Al(111) and Pb(111), and 22% high on Pt(111). Those figures are for Al's first slabs, which were 18 Å thick. At 24 Å, with a denser k-mesh and wider smearing, r²SCAN+rVV10's ratio for Al(111) goes from 3% low to 7% low, which puts the wrong step lowest. In PBEsol tests, steps' energies on Cu(111), Cu(100), Ru(0001), Mo(110) and Ir(111) stayed within ±1.5% in slabs 16 to 24 Å thick. Al's were up to 17% higher at 18 Å than at 24 Å with a denser k-mesh and wider smearing. From 24 to 36 Å, four of Al's then stayed within ±3%. One on Ir(110) varied by ±9% from 18 to 30 Å, one on Pb(100) by ±10% from 18 to 24 Å, and one on Pb(111) by ±13% from 18 to 36 Å. On wide terraces of Cu and Ag, a k-mesh 1.7 times as dense each way moved them by 1 to 3%. So a ratio within about 5% of one isn't resolved.", "steps": {"the step along [010]": {"vicinal_faces": ["(301)", "(401)", "(501)", "(701)"], "terraces'_widths_in_PBEsol_ang": [5.7, 7.5, 9.4, 13.2], "energies_meV_per_ang": {"r²SCAN+rVV10": [120.2, 116.9, 118.4, 119.1], "PBEsol": [127.9, 123.8, 124.9, 125.6], "RPBE": [93.3, 90.3, 91.8, 91.9], "LDA": [137.5, 132.4, 134.3, 135.1]}, "each_one's_largest_change_in_PBEsol_on_a_thinner_slab_or_a_coarser_k_mesh_meV_per_ang": [1.6, 1.1, 1.1, 1.4], "fitted_lone_step's_energy_meV_per_ang": {"r²SCAN+rVV10": "117.9 ± 4.6", "PBEsol": "123.9 ± 4.4", "RPBE": "90.9 ± 4.0", "LDA": "133.1 ± 4.7"}, "fitted_strength_of_repulsion_meV_ang": {"r²SCAN+rVV10": "48 ± 122", "PBEsol": "98 ± 119", "RPBE": "58 ± 105", "LDA": "103 ± 141"}, "sides_that_symmetry_makes_alike": 4, "share_of_the_island's_outline_percent": {"r²SCAN+rVV10": 0, "PBEsol": 0, "RPBE": 0, "LDA": 0}}, "the step along [011]": {"vicinal_faces": ["(3 -1 1)", "(5 -1 1)", "(7 -1 1)", "(11 -1 1)"], "terraces'_widths_in_PBEsol_ang": [4.0, 6.7, 9.3, 14.7], "energies_meV_per_ang": {"r²SCAN+rVV10": [90.1, 81.1, 80.3, 83.1], "PBEsol": [93.9, 85.0, 84.0, 86.5], "RPBE": [66.3, 60.0, 59.5, 61.3], "LDA": [101.0, 91.3, 90.3, 93.0]}, "each_one's_largest_change_in_PBEsol_on_a_thinner_slab_or_a_coarser_k_mesh_meV_per_ang": [1.8, 0.8, 1.0, 0.8], "fitted_lone_step's_energy_meV_per_ang": {"r²SCAN+rVV10": "79.9 ± 4.4", "PBEsol": "83.4 ± 4.1", "RPBE": "59.0 ± 3.6", "LDA": "89.6 ± 4.2"}, "fitted_strength_of_repulsion_meV_ang": {"r²SCAN+rVV10": "152 ± 76", "PBEsol": "156 ± 69", "RPBE": "112 ± 59", "LDA": "167 ± 74"}, "sides_that_symmetry_makes_alike": 4, "share_of_the_island's_outline_percent": {"r²SCAN+rVV10": 100, "PBEsol": 100, "RPBE": 100, "LDA": 100}}}, "lowest_step": {"r²SCAN+rVV10": "the step along [011]", "PBEsol": "the step along [011]", "RPBE": "the step along [011]", "LDA": "the step along [011]"}, "ratios_of_energies_to_that_of_the step along [011]": {"the step along [010]": {"r²SCAN+rVV10": 1.43, "PBEsol": 1.45, "RPBE": 1.5, "LDA": 1.45}}, "island's_greatest_width_divided_by_its_least": {"r²SCAN+rVV10": 1.41, "PBEsol": 1.41, "RPBE": 1.41, "LDA": 1.41}, "bulk_lattices_ang": {"r²SCAN+rVV10": {"a": 3.795}, "PBEsol": {"a": 3.774}, "RPBE": {"a": 3.848}, "LDA": {"a": 3.754}}, "doubts": ["Some of these results are doubtful; see the notes after them."], "notes_on_the_results": {"doubts": ["Of the (701) face: In r²SCAN+rVV10, spin lowers the thinner slab by 4 meV for each period of step, so that method's values, which are without spin, aren't of its lowest state. The other methods weren't tried with spin."]}, "run_times": ["r²SCAN+rVV10 fit of a bulk lattice, in VASP (1 atoms): 94 s on 16 vCPUs (AMD EPYC).", "PBEsol fit of a bulk lattice, in VASP (1 atoms): 28 s on 16 vCPUs (Intel Xeon).", "RPBE fit of a bulk lattice, in VASP (1 atoms): 28 s on 16 vCPUs (AMD EPYC).", "LDA fit of a bulk lattice, in VASP (1 atoms): 46 s on 16 vCPUs (AMD EPYC).", "PBEsol relaxation of a slab, in VASP, 19 runs (4 to 29 atoms): 57 to 825 s each on 16 vCPUs (AMD EPYC, Intel Xeon).", "r²SCAN+rVV10 single point of a slab, in VASP, 22 runs (4 to 29 atoms): 75 to 1,795 s each on 16 vCPUs (AMD EPYC, Intel Xeon).", "PBEsol single point of a slab, in VASP, 22 runs (4 to 29 atoms): 65 to 1,291 s each on 16 vCPUs (AMD EPYC, Intel Xeon).", "RPBE single point of a slab, in VASP, 14 runs (4 to 29 atoms): 51 to 1,303 s each on 16 vCPUs (AMD EPYC).", "LDA single point of a slab, in VASP, 14 runs (4 to 29 atoms): 69 to 1,126 s each on 16 vCPUs (AMD EPYC, Intel Xeon).", "PBEsol relaxation of a slab, in VASP, 8 runs (33 to 67 atoms): 209 to 1,285 s each on 32 vCPUs (AMD EPYC, Intel Xeon).", "r²SCAN+rVV10 single point of a slab, in VASP, 11 runs (33 to 67 atoms): 154 to 5,450 s each on 32 vCPUs (AMD EPYC, Intel Xeon).", "PBEsol single point of a slab, in VASP, 13 runs (33 to 67 atoms): 482 to 4,666 s each on 32 vCPUs (AMD EPYC, Intel Xeon).", "RPBE single point of a slab, in VASP, 5 runs (33 to 67 atoms): 687 to 2,762 s each on 32 vCPUs (AMD EPYC, Intel Xeon).", "LDA single point of a slab, in VASP, 5 runs (33 to 67 atoms): 515 to 2,515 s each on 32 vCPUs (AMD EPYC, Intel Xeon)."]}